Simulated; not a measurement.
{"formula": "Cs2RhCl6", "space_group": "Fm-3m", "property": "refractive index and optical absorption", "method": {"name": "r²SCAN+rVV10 by independent particles, moved to HSE06's gap, without excitons, local fields, phonons or spin–orbit coupling", "program": "dft", "known_error": "We have no test on magnets, and in our tests on 54 other crystals with direct gaps over 1.2 eV, it missed the refractive index measured below the gap by 3% on average."}, "notes": ["The onsets share the error of HSE06's gap. In our one test on a magnet of a 4d or 5d metal HSE06's gap was about 2 eV wider than the measured one, and in 44 magnetic insulators of 3d metals it missed by 0.7 eV on average.", "The remaining notes are on the crystal's structure and ground state.", "Without a U, the gap in r²SCAN+rVV10 of a compound with moments on an open d shell can be several times too narrow.", "r²SCAN+rVV10 can choose the wrong magnetic order, or give one to a crystal that really has none."], "caution": "Some of these results are doubtful; see the notes after them.", "values": {"refractive_index_at_long_wavelengths": 2.11, "electronic_permittivity": 4.43, "refractive_index_at_589_nm": 1.88, "abbe_number": null, "onset_of_direct_absorption_at_1_per_μm_eV": 1.59, "onset_above_band_gap_eV": 0.14, "onset_of_direct_absorption_at_10_per_μm_eV": 1.62, "direct_absorption_at_589_nm_per_μm": 0.43, "efficiency_of_an_ideal_solar_cell_0.5_μm_thick_by_direct_absorption_percent": 23.5}, "structure": {"cell": {"a": 10.092}, "sites": [["Cs", "8c", 0.25, 0.25, 0.25], ["Rh", "4a", 0, 0, 0], ["Cl", "24e", 0.231, 0, 0]], "relaxed_in": "r²SCAN+rVV10", "starting_structure": "a calculated one, made by putting other elements into a structure from the Materials Project or the Crystallography Open Database and relaxing it with the learned potential PET-OMat"}, "ground_state": {"method": "r²SCAN+rVV10", "program": "dft", "energy_above_hull_meV_per_atom": 0, "magnetic_order": "ferromagnetic"}, "notes_on_the_results": {"notes": ["Every transition is moved up by 1.35 eV, which makes the least direct gap 1.59 eV, as in HSE06. The band gap in HSE06 is 1.46 eV, and without phonons nothing is absorbed between the two.", "The transition across r²SCAN+rVV10's least direct gap, at L, is forbidden or nearly so: its Kane energy 2|p|²/m is under 0.01 eV. The first transition at that point whose mean Kane energy is 1 eV or more lies 2.99 eV higher. But absorption is strong just above that gap, so the transition across the least direct gap doesn't describe the edge.", "The polarisations' onsets lie close together: their spread, from where one reaches 1 per μm to where all do, is 0.01 eV.", "Up to 9 eV, the mean ε₂, smoothed by 0.1 eV, has 5 peaks, of which the lowest in energy and the most prominent are 4.8 at 1.7 eV, 2.0 at 2.9 eV, 4.8 at 4.8 eV and 5.8 at 6.3 eV.", "Light of 589 nm lies above the direct gap, so the index there is the real part of a complex one, which we haven't tested and which can change fast with the wavelength. The mean index rises by 0.7177 from 656 to 486 nm, for an Abbe number of 1.2, which doesn't count, since the crystal absorbs at or near those wavelengths.", "The mean indices, the absorption, its onsets and the efficiency are from n and k averaged over the three principal polarisations, whose permittivities are the eigenvalues of the complex tensor. The electronic permittivity is the mean of those eigenvalues in the static limit, and so needn't be the mean index squared. At 589 nm the three polarisations have indices of 1.75, 1.95 and 1.95, and coefficients 4πk/λ of 0.27, 0.50 and 0.50 per μm. Where the polarisations differ much, a real film or powder can be far from their mean, depending on its grains' size and orientation.", "Sunlight (AM1.5G) offers 30.6 mA/cm² above the band gap of 1.46 eV, of which a film 500 nm thick on a mirror, with no reflection at its front, absorbs 22.2 by direct transitions. With only the radiative loss of a perfect absorber with that gap, a film's efficiency would be 23.5%. That is as uncertain as the absorption near the edge.", "The shift exceeds the gap that it corrects, so the strength of the absorption near the edge is uncertain. Where that absorption is strong, the index is uncertain too, even at long wavelengths. A first run for the spectrum, which isn't listed, settled in another electronic state. It was repeated with the program's search for lower states left on, as it is by default, and then reached the ground state's energy. The same happened to the run for the transitions at the least direct gap. In a magnet one shift for all transitions is crude, and those within an ion's own shell, which colour many such crystals, are missing. Its magnetic order, with its orbitals, has less symmetry than the given structure, and so adds to any difference between polarisations. Domains, or warmth, would average that part out.", "The order of its orbitals, or a slight distortion, splits polarisations that the given structure makes alike, so the spread of the onsets is unsure, and the birefringence may owe something to that order.", "The remaining notes are on the crystal's structure and ground state.", "A distortion to a lower symmetry strains the crystal by up to 0.5%, which is averaged out in the structure that is given.", "The ground state leaves out spin–orbit coupling, which is strong on Rh, and can change or remove the moments, and with them the order and any gap."]}, "run_times": {"this_property": ["HSE06 single point with band energies (9 atoms, 3×3×3 k-mesh, bands at 3 k-points, spin-polarised): 15 s on 16 vCPUs (AMD EPYC).", "r²SCAN+rVV10 single point with independent-particle optics, 2 runs (9 atoms, 196 k-points, spin-polarised): 81 s (1 k-point for the optics, 18 empty bands) and 15 min (51 empty bands, k·p interpolation between the k-points) on 4 vCPUs (Intel Xeon).", "Together these used 70 vCPU-minutes."]}}